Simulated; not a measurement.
{"material": "amorphous Si₀.₆P₀.₄O₂.₂ on GaN", "family": "amorphous insulators on GaN and silicon carbide", "design": {"channel": "GaN", "host": "Si", "guest": "P", "share": 0.4, "nitrogen": 0}, "what": "one cell of amorphous Si₀.₆P₀.₄O₂.₂", "formula": "O77P14Si21", "method": "Quenched from the melt with the learned potential PET-MAD, which also gave the vibrations, and relaxed with its cell in r²SCAN (our DFT code). The gap with vibrations is from one snapshot, so its difference from the gap at rest is noisy. A gap is at Γ. It passes over one filled level for every 20 anions, and up to as many empty ones that are spread over fewer than ten atoms. The optical permittivity is from r²SCAN in VASP.", "check_against_measurements": {"summary": "Barriers for holes were compared with 18 photoemission values from three groups, mostly of simple oxides on GaN. A change of insulator within one group's values was 0.63 eV off, against 1.03 eV for predicting no change, but among the metal oxides alone it was hardly better than predicting no change. Barriers for electrons failed the same check (1.6 eV off, no better than no change), and oxynitrides, the interface's own dipole and the other properties are unchecked.", "properties": {"barrier for holes": {"bar": "missed, with an error in a change of 0.63 eV, where 0.5 was allowed and predicting no change gives 1.03", "least_change_taken_as_resolved": "0.65 eV"}}, "failed": {"barrier for electrons": "an error in a change of 1.63 eV, against a bar of 0.50 and 1.60 for predicting no change"}}, "known_limit": "Against 12 measured cases on GaN and SiC, ten of this method's conduction edges were within about 0.8 eV, as often high as low. MgO's was about 3 eV too low, and that of an oxide of Al and Ti 1.5 eV too high. So a change in the barrier for electrons between insulators was no better than predicting none.", "caveats": ["By our own rule, a cell is partly crystallised if its cations' strongest Bragg peak is over half a perfect crystal's. Glassy ones have 0.15 to 0.4 of it, and some lie between.", "The hybrid's gaps of these glasses can miss those of real films by about 2 eV either way. Silica's is 9.9 eV against a measured 8.9 (Afanas'ev and Stesmans, 2000), and MgO's barriers on GaN are 2.3 eV for holes and 0.1 for electrons, against a measured 1.2 and 2.8 (Supardan and colleagues, 2019)."], "quench_ps": 13.8, "partly_crystallised": false, "density_g_cm3": 2.216, "optical_permittivity_zz": 2.141, "gap_ev": {"r2scan": 5.42, "hse06": 6.53, "dielectric_dependent_pbe0": 9.553, "dielectric_dependent_pbe0_with_vibrations": 9.023}, "cations": {"P": {"anions_around": 4.0, "median_bond_angstrom": 1.565}, "Si": {"anions_around": 4.048, "median_bond_angstrom": 1.616}}, "largest_force_left_ev_angstrom": 0.017, "structure_from_learned_potential": {"lattice_angstrom": [[11.929, 0.0, 0.0], [0.0, 11.929, 0.0], [0.0, 0.0, 11.929]], "sites_fractional": [["O", 0.0872, 0.9509, 0.9623], ["O", 0.93, 0.9401, 0.1219], ["O", 0.5604, 0.0187, 0.086], ["Si", 0.1388, 0.2468, 0.8682], ["O", 0.1488, 0.327, 0.9798], ["Si", 0.895, 0.1723, 0.8979], ["Si", 0.466, 0.6714, 0.9192], ["O", 0.1099, 0.9486, 0.5321], ["O", 0.222, 0.2206, 0.2456], ["O", 0.2633, 0.6679, 0.1633], ["O", 0.8821, 0.5462, 0.5979], ["O", 0.4313, 0.6063, 0.0305], ["O", 0.4145, 0.5204, 0.2257], ["O", 0.4323, 0.9172, 0.2542], ["O", 0.1911, 0.3147, 0.7646], ["Si", 0.3353, 0.9123, 0.3524], ["P", 0.1558, 0.4584, 0.9915], ["O", 0.8733, 0.1671, 0.4375], ["O", 0.1954, 0.1276, 0.8931], ["Si", 0.3415, 0.5662, 0.1216], ["O", 0.2369, 0.8266, 0.3183], ["P", 0.1381, 0.0313, 0.6178], ["P", 0.6793, 0.273, 0.6633], ["Si", 0.0284, 0.8725, 0.0556], ["O", 0.0714, 0.473, 0.6685], ["O", 0.952, 0.3405, 0.5321], ["O", 0.485, 0.002, 0.8879], ["O", 0.2865, 0.5062, 0.6791], ["Si", 0.9288, 0.0733, 0.1447], ["O", 0.8485, 0.3232, 0.3069], ["O", 0.1588, 0.4629, 0.2828], ["O", 0.6857, 0.5494, 0.5397], ["P", 0.3348, 0.3461, 0.4829], ["O", 0.408, 0.6672, 0.3924], ["O", 0.7993, 0.7351, 0.5743], ["O", 0.4399, 0.3624, 0.5557], ["Si", 0.8337, 0.954, 0.7622], ["O", 0.7431, 0.1735, 0.6348], ["P", 0.9826, 0.2189, 0.4927], ["O", 0.6021, 0.3626, 0.9058], ["O", 0.5961, 0.6444, 0.8997], ["P", 0.5908, 0.0337, 0.9582], ["O", 0.0188, 0.3158, 0.1896], ["O", 0.045, 0.1035, 0.2079], ["O", 0.7164, 0.8921, 0.7087], ["Si", 0.1833, 0.4471, 0.7408], ["Si", 0.736, 0.3748, 0.8734], ["P", 0.7699, 0.6118, 0.6074], ["P", 0.9112, 0.3889, 0.2067], ["O", 0.2703, 0.4705, 0.0555], ["O", 0.8044, 0.2704, 0.917], ["O", 0.7405, 0.3654, 0.7364], ["Si", 0.9909, 0.4707, 0.5634], ["O", 0.0623, 0.5133, 0.048], ["Si", 0.4401, 0.0094, 0.1546], ["Si", 0.3916, 0.5901, 0.683], ["O", 0.3518, 0.9697, 0.0581], ["O", 0.9176, 0.1302, 0.0243], ["O", 0.2406, 0.0965, 0.6321], ["O", 0.4115, 0.265, 0.8826], ["O", 0.964, 0.6792, 0.7956], ["O", 0.5082, 0.5319, 0.6476], ["O", 0.364, 0.6938, 0.5955], ["O", 0.063, 0.2322, 0.3921], ["Si", 0.5561, 0.454, 0.5438], ["P", 0.9162, 0.7497, 0.883], ["O", 0.2263, 0.3208, 0.5339], ["O", 0.0435, 0.5307, 0.4521], ["O", 0.7962, 0.7139, 0.924], ["O", 0.0248, 0.1478, 0.5861], ["O", 0.7319, 0.6196, 0.73], ["O", 0.769, 0.499, 0.907], ["O", 0.4151, 0.1309, 0.2084], ["P", 0.069, 0.5348, 0.3228], ["O", 0.9491, 0.5, 0.2706], ["Si", 0.1762, 0.744, 0.2316], ["O", 0.5959, 0.1649, 0.938], ["O", 0.376, 0.2543, 0.3939], ["O", 0.0918, 0.9963, 0.7417], ["O", 0.8971, 0.8759, 0.8532], ["O", 0.6778, 0.202, 0.3527], ["O", 0.0835, 0.6625, 0.2975], ["O", 0.3868, 0.8594, 0.4679], ["Si", 0.4245, 0.5343, 0.3589], ["O", 0.57, 0.2411, 0.7395], ["O", 0.1137, 0.8262, 0.1469], ["Si", 0.1618, 0.0007, 0.86], ["O", 0.2951, 0.0419, 0.3668], ["Si", 0.7215, 0.618, 0.8659], ["O", 0.0065, 0.227, 0.8457], ["O", 0.8324, 0.1222, 0.2314], ["O", 0.2758, 0.9262, 0.8538], ["O", 0.8393, 0.4064, 0.111], ["O", 0.6954, 0.9774, 0.9296], ["Si", 0.3828, 0.9217, 0.9344], ["P", 0.4398, 0.743, 0.4982], ["Si", 0.3274, 0.1615, 0.3081], ["P", 0.7753, 0.8715, 0.5878], ["O", 0.4401, 0.8013, 0.9425], ["P", 0.7966, 0.2013, 0.3305], ["O", 0.8541, 0.0778, 0.8097], ["O", 0.5582, 0.7467, 0.5268], ["O", 0.1752, 0.5029, 0.8681], ["O", 0.5393, 0.489, 0.4121], ["O", 0.7301, 0.9158, 0.4846], ["O", 0.8887, 0.9243, 0.6354], ["P", 0.5315, 0.2591, 0.8663], ["O", 0.6398, 0.345, 0.5643], ["O", 0.9816, 0.7595, 0.9954], ["Si", 0.0902, 0.2204, 0.2579], ["O", 0.3982, 0.6367, 0.8087], ["O", 0.3262, 0.4617, 0.4179]]}, "structure_after_r2scan": {"lattice_angstrom": [[12.529, 0.239, 0.463], [0.239, 11.619, -0.029], [0.463, -0.029, 11.63]], "sites_fractional": [["O", 0.0892, 0.9258, 0.9469], ["O", 0.9478, 0.9359, 0.1331], ["O", 0.5563, 0.9924, 0.0629], ["Si", 0.1226, 0.2506, 0.8803], ["O", 0.1387, 0.331, 0.9941], ["Si", 0.8861, 0.1874, 0.9143], ["Si", 0.4624, 0.6721, 0.9088], ["O", 0.1257, 0.9519, 0.5146], ["O", 0.224, 0.2216, 0.2193], ["O", 0.2805, 0.6561, 0.1649], ["O", 0.8916, 0.5433, 0.616], ["O", 0.4373, 0.5847, 0.0124], ["O", 0.4206, 0.4955, 0.2161], ["O", 0.4196, 0.9072, 0.232], ["O", 0.1845, 0.3143, 0.7741], ["Si", 0.3207, 0.9095, 0.3349], ["P", 0.1622, 0.462, 0.0086], ["O", 0.8908, 0.1743, 0.4707], ["O", 0.1713, 0.1239, 0.9009], ["Si", 0.352, 0.5476, 0.1141], ["O", 0.2257, 0.833, 0.2969], ["P", 0.1487, 0.034, 0.6043], ["P", 0.6473, 0.259, 0.677], ["Si", 0.0288, 0.8546, 0.0494], ["O", 0.0761, 0.4837, 0.6879], ["O", 0.9793, 0.3455, 0.5425], ["O", 0.4933, 0.9837, 0.8629], ["O", 0.2859, 0.5032, 0.6847], ["Si", 0.9434, 0.0725, 0.1527], ["O", 0.8598, 0.3282, 0.3335], ["O", 0.1618, 0.444, 0.297], ["O", 0.7395, 0.597, 0.495], ["P", 0.3161, 0.3444, 0.4759], ["O", 0.4281, 0.6599, 0.3749], ["O", 0.8503, 0.7532, 0.5865], ["O", 0.4141, 0.3285, 0.5515], ["Si", 0.8128, 0.9708, 0.7801], ["O", 0.6907, 0.1426, 0.6581], ["P", 0.0022, 0.2199, 0.5012], ["O", 0.5891, 0.3598, 0.9308], ["O", 0.5893, 0.6746, 0.8829], ["P", 0.5869, 0.0194, 0.9336], ["O", 0.0186, 0.3196, 0.1959], ["O", 0.0621, 0.1053, 0.1837], ["O", 0.7259, 0.8958, 0.7035], ["Si", 0.1824, 0.4511, 0.7516], ["Si", 0.7154, 0.3756, 0.8812], ["P", 0.7972, 0.6321, 0.5918], ["P", 0.9187, 0.4003, 0.2313], ["O", 0.2767, 0.4558, 0.0559], ["O", 0.7955, 0.2897, 0.9395], ["O", 0.7169, 0.3423, 0.7435], ["Si", 0.005, 0.4789, 0.5814], ["O", 0.0831, 0.5305, 0.0807], ["Si", 0.4372, 0.0058, 0.1366], ["Si", 0.3853, 0.5864, 0.6732], ["O", 0.3519, 0.9946, 0.0396], ["O", 0.9047, 0.1329, 0.0391], ["O", 0.2481, 0.0943, 0.6137], ["O", 0.406, 0.2641, 0.936], ["O", 0.9589, 0.6852, 0.7918], ["O", 0.4934, 0.5141, 0.6267], ["O", 0.3573, 0.6864, 0.5802], ["O", 0.0721, 0.2161, 0.3865], ["Si", 0.5189, 0.4099, 0.5359], ["P", 0.9026, 0.7557, 0.8825], ["O", 0.2094, 0.331, 0.5311], ["O", 0.0618, 0.5434, 0.4709], ["O", 0.7848, 0.7184, 0.9169], ["O", 0.0466, 0.1485, 0.5941], ["O", 0.7283, 0.635, 0.7104], ["O", 0.7387, 0.507, 0.8948], ["O", 0.4224, 0.1318, 0.1955], ["P", 0.0802, 0.531, 0.3372], ["O", 0.9623, 0.503, 0.3026], ["Si", 0.1809, 0.734, 0.2196], ["O", 0.5902, 0.154, 0.9262], ["O", 0.3548, 0.2609, 0.3739], ["O", 0.1052, 0.9924, 0.7312], ["O", 0.8853, 0.8867, 0.8605], ["O", 0.7052, 0.1976, 0.3901], ["O", 0.0982, 0.6571, 0.3009], ["O", 0.3673, 0.8532, 0.4492], ["Si", 0.432, 0.5217, 0.3501], ["O", 0.5336, 0.2635, 0.755], ["O", 0.118, 0.7933, 0.1207], ["Si", 0.1616, 0.9948, 0.8516], ["O", 0.2857, 0.0452, 0.3483], ["Si", 0.711, 0.6345, 0.8489], ["O", 0.9959, 0.2441, 0.8637], ["O", 0.8655, 0.1195, 0.2642], ["O", 0.283, 0.937, 0.8383], ["O", 0.851, 0.4329, 0.1412], ["O", 0.6949, 0.9714, 0.8975], ["Si", 0.3796, 0.9267, 0.9189], ["P", 0.4341, 0.7439, 0.4838], ["Si", 0.3206, 0.1639, 0.2862], ["P", 0.8056, 0.8882, 0.5885], ["O", 0.4142, 0.7974, 0.9491], ["P", 0.8188, 0.202, 0.3628], ["O", 0.8449, 0.0988, 0.8233], ["O", 0.5403, 0.7637, 0.5186], ["O", 0.1775, 0.5094, 0.8819], ["O", 0.5331, 0.4556, 0.4043], ["O", 0.774, 0.9231, 0.4763], ["O", 0.8898, 0.9593, 0.6495], ["P", 0.5168, 0.2631, 0.8915], ["O", 0.6204, 0.3314, 0.5709], ["O", 0.9571, 0.7555, 0.9989], ["Si", 0.0978, 0.2203, 0.2452], ["O", 0.4038, 0.6394, 0.7962], ["O", 0.3294, 0.4703, 0.4268]]}, "run_times": ["r²SCAN and HSE06 on the channel's crystal in our DFT code (4 atoms): 11 s on 16 vCPUs (Intel Xeon).", "melt, quench and vibrations of the glass with PET-MAD, 6 runs (112 atoms): 1,747 to 2,928 s each on 4 vCPUs (AMD EPYC).", "r²SCAN relaxation of the glass in our DFT code, 6 runs (112 atoms): 203 to 771 s each on 16 vCPUs (AMD EPYC, Intel Xeon).", "levels of the glass in our DFT code, once with HSE06 and twice with dielectric-dependent PBE0, 6 runs (112 atoms): 220 to 717 s each on 16 vCPUs (AMD EPYC, Intel Xeon).", "melt and quench of the insulator on the channel with PET-MAD, 10 runs (289 atoms): 1,293 to 3,683 s each on 16 vCPUs (AMD EPYC).", "r²SCAN relaxation of the stack in our DFT code, 10 runs (379 atoms): 334 to 2,213 s each on 16 vCPUs (AMD EPYC, Intel Xeon)."]}